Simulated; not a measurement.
{"formula": "PbMgOsO6", "space_group": "P312", "property": "optical response and colour of a metal", "method": {"name": "r²SCAN", "program": "dft", "known_error": "In our tests on 21 metals, its reflectance near 633 nm missed the measured one by 4 percentage points in the median, but by 19 to 28 in copper, TiN and AuAl₂, and in an earlier test by 38 in VN."}, "notes": ["The spectrum is that of independent particles, without local fields or spin–orbit coupling. The free electrons' damping isn't calculated, but taken as 0.1 eV. The transitions between bands are smeared by 0.1 eV, and their lifetimes, which would smooth peaks and dips, are left out.", "A reflectance is a flat surface's at normal incidence, and the colour is that of its mirror reflection in daylight. They and ε are means over polarisations. The film is free-standing and has that mean ε, and the sunlight is AM1.5G. The sphere is far smaller than the wavelength, and a value for a range is a mean over photon energy. The dip is the lowest clear local minimum from 390 to 750 nm, and its place is only rough."], "caution": "Some of these results are doubtful; see the notes after them.", "structure": {"cell": {"a": 5.226, "c": 4.994}, "sites": [["Pb", "1a", 0, 0, 0], ["Mg", "1d", "1/3", "2/3", 0.5], ["Os", "1f", "2/3", "1/3", 0.5], ["O", "6l", 0.3937, 0.0268, 0.7131]], "relaxed_in": "r²SCAN", "starting_structure": "a calculated one from the Alexandria database"}, "values": {"unscreened_plasma_energy_of_free_electrons_eV": null, "polarisation_of_plasmon_and_onset": "none, as they are those of the mean ε", "lowest_plasmon_eV": null, "interband_onset_eV": null, "reflectance_percent": {"450 nm": 39, "550 nm": 30, "633 nm": 26, "650 nm": 27}, "permittivity_at_633_nm": {"ε1": 4.4, "ε2": 6.0}, "dip_in_reflectance": {"wavelength_nm": 580, "reflectance_percent": 26}, "interband_ε2": {"0.5 eV": 5.9, "0.75 eV": 11, "1 eV": 16, "1.25 eV": 13, "1.5 eV": 9.7, "2 eV": 5.9, "3 eV": 9.0, "5 eV": 1.7}, "colour_CIELAB": {"L*": 62, "a*": -3, "b*": -12, "C*": 12}, "sunlight_absorbed_by_an_opaque_piece_percent": 63, "daylight_through_a_10_nm_film_percent": 50, "width_of_hyperbolic_range_eV": 0.0, "absorption_of_a_small_sphere_in_water_um2_per_um3": {"400 to 700 nm": 17, "700 to 1350 nm": 7.6}, "mean_interband_ε2_from_800_to_2500_nm": 12}, "ground_state": {"method": "r²SCAN", "program": "dft", "energy_above_hull_meV_per_atom": 27, "magnetic_order": "none"}, "notes_on_the_results": {"notes": ["In this method it is a semimetal, whose few free carriers depend on how the Fermi level is smeared. Their plasma energy comes out about 1.0 eV, which is too rough to count as a value, and the plasmon gets none either.", "Up to 8 eV, the mean ε₂ of the transitions between bands has local peaks of 17 at 1.0 eV and 10 at 2.6 eV. It is already over 1 at 0.3 eV, the lowest energy that is looked at, so no onset is given.", "At 633 nm, by axis, ε is 4.4 + 4.7i across c and 4.6 + 8.5i along c. Depending on the polarisation, it reflects 23% across c and 33% along c, a contrast of 11 points by the unrounded values.", "Between 0.5 and 5 eV, a small sphere of it in water absorbs with its most prominent peak at 3.80 eV, where its cross-section for each volume is 95 μm² per μm³ and ε is −1.7 + 3.2i. The sphere's plasmon needs ε₁ near −3.5 and a small ε₂.", "From 2.54 eV to 3.22 eV, ε₁ is negative for one polarisation and positive for another, and that is the widest of several such stretches. But to count as hyperbolic it has to be larger in size than ε₂ in both, and no such range is 0.05 eV wide. Within that stretch it comes nearest at 2.92 eV, where ε is 3.3 + 10i across c and −1.5 + 7.3i along c.", "The remaining notes are on the crystal's structure and ground state.", "The ground state's bands, in r²SCAN, touch or overlap only slightly, and that functional can close a real gap.", "Spin–orbit coupling takes the ground state's density of states at the Fermi level from 0.07 to 0.09 per eV per atom."]}, "run_times": {"this_property": ["r²SCAN single point with independent-particle optics (9 atoms, 9×9×9 k-mesh, 82 bands, k·p interpolation between the k-points): 81 s on 4 vCPUs (Intel Xeon)."]}}